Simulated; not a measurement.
{"formula": "Rb2CuRhBr6", "space_group": "P-3m1", "property": "orbital make-up of the electronic states", "method": {"name": "r²SCAN+rVV10, with Löwdin's projections of the states", "program": "our DFT code", "known_error": "In our tests on 61 crystals, our DFT code and VASP agreed within 0.05 eV on a centre and 1 point on a share nine times in ten, but another choice of orbitals often changes a share by 10 to 60% of itself, and typically moves a centre by 0.1 eV, or by 0.3 for an early metal's d and 0.7 for a metal's p."}, "notes": ["Our DFT code projects the states on free atoms' orbitals, made orthogonal by Löwdin's method, and our own script averages over energy, so counts and shares are approximate.", "A shell's centre is the mean energy of the middle 80% of its filled states, over all its element's atoms, and its marks are the means around their 10% and 90% points. Its count includes its share of the bonds, so a formally empty shell has one too.", "Energies are from the valence-band top, and states are counted down to −12 eV, or −17 for Rb 4p and Br 4p. A shell may have gaps between its marks, so its centre is a mean and needn't be a level. Weight in a distant band can pull a mark far out, and the centre too.", "The shares of the highest filled and the lowest empty state are means over any states that are degenerate with them. Those within 0.3 eV can differ, since a flatter band nearby can outweigh that state.", "The rest of the states lies in shells that aren't named, such as most elements' outer s, or in no orbital, as between the atoms. Most metals' empty p shells aren't projected on, so their neighbours' counts and shares take in part of that weight.", "These states are calculated without spin–orbit coupling, which would split Br 4p and Rb 4p.", "The remaining notes are on the crystal's structure and ground state.", "r²SCAN binds monovalent Cu in halides too weakly against divalent Cu and the metal, by 0.3 to 0.5 eV for each Cu atom in our tests against measurement. So it makes the real CuCl, CuBr and CuI unstable, and halides with less Cu too stable.", "r²SCAN+rVV10 puts Cu's and Ag's filled d levels too high, so such a compound's gap is typically 1 to 2 eV too narrow, and can close."], "values": {"filled_shells": {"Rb 4p": {"electrons_per_atom": 6.0, "centre_eV": -10.98, "lower_mark_eV": -11.0, "upper_mark_eV": -10.9}, "Cu 3d": {"electrons_per_atom": 9.8, "centre_eV": -0.85, "lower_mark_eV": -2.9, "upper_mark_eV": -0.1}, "Rh 4d": {"electrons_per_atom": 7.8, "centre_eV": -2.92, "lower_mark_eV": -5.0, "upper_mark_eV": -1.2}, "Br 4p": {"electrons_per_atom": 5.5, "centre_eV": -3.36, "lower_mark_eV": -5.1, "upper_mark_eV": -1.5}}, "shares_within_0.3_eV_of_the_valence_band_top_percent": {"Cu 3d": 66, "Br 4p": 29, "Rh 4d": 3, "the rest": 2}, "shares_within_0.3_eV_of_the_conduction_band_bottom_percent": {"Rh 4d": 49, "Br 4p": 41, "Cu 3d": 3, "the rest": 8}, "shares_of_the_highest_filled_state_percent": {"Cu 3d": 69, "Br 4p": 30, "the rest": 1}, "shares_of_the_lowest_empty_state_percent": {"Rh 4d": 53, "Br 4p": 38, "the rest": 9}}, "structure": {"cell": {"a": 7.255, "c": 6.175}, "sites": [["Rb", "2d", "1/3", "2/3", 0.2602], ["Cu", "1a", 0, 0, 0], ["Rh", "1b", 0, 0, 0.5], ["Br", "6i", 0.1634, 0.8366, 0.7349]], "relaxed_in": "r²SCAN+rVV10", "starting_structure": "a calculated one, made by putting other elements into a structure from the Materials Project or the Crystallography Open Database and relaxing it with the learned potential PET-OMat"}, "ground_state": {"method": "r²SCAN+rVV10", "program": "our DFT code", "energy_above_hull_meV_per_atom": 19, "magnetic_order": "none"}, "notes_on_the_results": {"notes": ["The highest energy at which Rb 4p holds most of the states is −10.92 eV, and the next band begins 4.80 eV above that."]}, "run_times": {"this_property": ["Our DFT code, r²SCAN+rVV10 single point with density of states (10 atoms, 5×5×5 k-mesh, 9×9×9 k-mesh for the density of states): 9 s on 16 vCPUs (AMD EPYC)."]}}